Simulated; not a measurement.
{"formula": "Hf3O3N2", "space_group": "Cm", "property": "quasiparticle band gap", "method": {"name": "G₀W₀ from r²SCAN, without phonons or spin–orbit coupling, but for the values that name the coupling", "program": "dft", "known_error": "In our tests on 47 oxides of early transition metals, G₀W₀ from r²SCAN was nearly always too wide: by 0.3 eV on average against ten band gaps, and by 1.2 against 37 edges of absorption. With Ti, V or Cr that is probably partly because our basis is incomplete."}, "notes": ["For the gap with spin–orbit coupling, each band edge is moved as the coupling moves it in r²SCAN.", "Excitons absorb light below this gap: by some tens of meV in a covalent semiconductor, by up to several tenths of an eV in an oxide, and by 1 to 4 eV where molecular ions or separate groups, such as NO₂⁻ or VO₄³⁻, hold them.", "The DFT code gives the quasiparticle levels, and our own scripts extrapolate them in plane waves and k-points and interpolate them onto a denser mesh of k-points.", "Coordinates of k are in the reciprocal axes of the conventional cell."], "caution": "The crystal's structure or ground state is in some doubt; see the notes after the results.", "values": {"band_gap_eV": 4.92, "gap_type": "indirect", "valence_top_at": "near k = (0.76, 0.23, −0.18)", "conduction_bottom_at": "zone-boundary point k = (1, 0, −0.5)", "least_direct_gap_eV": 5.18, "least_direct_gap_at": "zone-boundary point k = (1, 0, −0.5)", "numerical_error_eV": 0.09, "quasiparticle_weight_at_valence_top": 0.78, "quasiparticle_weight_at_conduction_bottom": 0.81, "gap_between_the_same_states_in_r²SCAN_eV": 3.69, "gap_between_the_same_states_with_bare_exchange_eV": 12.2, "band_gap_with_spin_orbit_eV": 4.9, "least_direct_gap_with_spin_orbit_eV": 5.16}, "structure": {"cell": {"a": 10.568, "b": 3.988, "c": 10.609, "beta": 90.64}, "sites": [["Hf", "2a", 0, 0, 0], ["Hf", "2a", 0.0063, 0, 0.3844], ["Hf", "2a", 0.055, 0, 0.6908], ["Hf", "2a", 0.6798, 0, 0.1912], ["Hf", "2a", 0.7188, 0, 0.4992], ["Hf", "2a", 0.7263, 0, 0.8844], ["O", "2a", 0.1095, 0, 0.1823], ["O", "2a", 0.5532, 0, 0.0202], ["O", "2a", 0.6149, 0, 0.6883], ["O", "2a", 0.8179, 0, 0.3276], ["O", "2a", 0.9054, 0, 0.8198], ["O", "2a", 0.9073, 0, 0.5551], ["N", "2a", 0.1588, 0, 0.8652], ["N", "2a", 0.1623, 0, 0.5205], ["N", "2a", 0.5637, 0, 0.3606], ["N", "2a", 0.8168, 0, 0.0552]], "relaxed_in": "r²SCAN", "starting_structure": "a calculated one from the Alexandria database"}, "ground_state": {"method": "r²SCAN", "program": "dft", "energy_above_hull_meV_per_atom": 58, "band_gap_eV": 3.69, "band_gap_with_spin_orbit_eV": 3.67, "magnetic_order": "none"}, "notes_on_the_results": {"notes": ["On 24 k-points, with the screening and the empty bands cut off at 100 eV, G₀W₀'s gap is an unconverged 4.65 eV. Extrapolating the mesh, from 12 and 24 points, changes that by 0.00 eV. Extrapolating the basis, by runs with harder PAW files and cutoffs of up to 260 eV on a coarser mesh, and by a remainder that is fitted to higher cutoffs in small cells, changes it by +0.27 eV. An edge lies between the mesh's points, where the correction is interpolated. The numerical error is about ±0.09 eV, mostly from the basis.", "The remaining notes are on the crystal's structure and ground state.", "The crystal lies 58 meV per atom above another structure of this formula, one from our own calculations in space group Cmc2_1."]}, "run_times": {"this_property": ["G₀W₀@r²SCAN quasiparticle energies with their ground state, 4 runs (16 atoms): from 33 s (3 k-points, 614 bands, 100 eV screening cutoff) to 3.2 min (3 k-points, 1,182 bands, 165 eV screening cutoff) on 4 vCPUs (Intel Xeon), summing to 6.5 min.", "G₀W₀@r²SCAN quasiparticle energies with their ground state, 2 runs (16 atoms): 2.0 min (24 k-points, 614 bands, 100 eV screening cutoff) and 2.9 min (3 k-points, 2,234 bands, 260 eV screening cutoff) on 16 vCPUs (Intel Xeon).", "r²SCAN single point with band energies, 2 runs (16 atoms, 48 k-points): 23 s (bands at 2 k-points) and 27 s (bands at 8 k-points) on 4 vCPUs (Intel Xeon).", "r²SCAN+SOC single point with band energies (16 atoms, 48 k-points, with a search for the band edges over many further k-points): 61 s on 16 vCPUs (Intel Xeon).", "Together these used 2.1 vCPU-hours."]}}